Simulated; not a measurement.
{"property": "core-level binding energies and their shifts (XPS)", "surface": "amorphous Al₂O₃ with 7.2 OH per nm²", "species": "HI (hydrogen iodide), after a reaction on the surface. It is split into I (with no bond to the surface) and H (bonded to the surface's O). Within the adsorbate 1 I–H bond opened. Within the slab 1 O–H bond opened and 1 O–H bond formed.", "structure_from": "r²SCAN+rVV10 in our DFT code relaxed it, after a search with a learned potential. That search was for the whole adsorbate and met this product on the way, so other products may lie lower, and the barrier to it wasn't calculated. In that functional it lies at -1.45 eV from the clean slab and the free adsorbate.", "series": ["Core levels of the products of the adsorption of the hydrogen halides on amorphous Al₂O₃ with 7.2 OH per nm², changing the halogen", "Core levels of the products of the adsorption of HI on hydroxylated amorphous oxides, changing the oxide"], "slab": "The slab was cut from a glass that the learned potential PET-MAD-S 1.6 quenched from the melt, and that r²SCAN+rVV10 relaxed to zero stress. Its lower part is held, and carries three split water molecules. That potential placed the water, and annealed the slab, and r²SCAN+rVV10 then chose among several forms. Here its cell has 36 Al, 61 O, 15 H and I in all, on 1.11 nm², which makes 0.90 of the added species per nm². This is one patch of 1.1 nm² of one glass, whose sites differ from each other and from other patches'. The clean face is metastable, as a rearranged form of a slab of 111 atoms lies about 1.0 eV lower in r²SCAN+rVV10.", "definition": "A binding energy is the energy that takes one electron out of that atom's core shell, with the other electrons relaxed and the nuclei held, as in the main line of an X-ray photoelectron spectrum (XPS). It counts from the clean face's vacuum level, with the substrate's own lines held where they are on the clean face, as spectra are aligned in practice. A measured spectrum counts from the sample's Fermi level, and so lies several eV lower, so it's the distances between the lines here, the substrate's included, that compare with one. A shift is this line less the other, so that a positive one is a higher binding energy. Its initial-state part is the change in the depth of the shell's Kohn–Sham level without a hole, and its final-state part is the rest, which is negative where the hole is better screened. Satellites, multiplets and vibrations are left out.", "method": "Plane-wave PAW DFT in VASP 6.6.1, in r²SCAN, HSE06 and PBEsol, all on that one structure, with a cutoff of 450 eV, real-space projectors, Gaussian smearing of 0.05 eV, the Γ point, and the Coulomb kernel cut off across the vacuum. The PAW files are Al_GW, O, H and I. Each energy is the difference of two self-consistent total energies, with and without the hole (ΔSCF). The hole is spherical and has no spin, and the rest of the core is frozen. The runs have no spin. The electron leaves the slab. Our own classical correction turns the thin slab, with a hole in every cell, into a thick solid with one hole. It treats the hole as a charge in a layered dielectric (after Komsa and Pasquarello, Phys. Rev. Lett. 110, 095505, 2013), whose permittivity is the slab's own answer to a field in r²SCAN. With a hole the bands' fillings are held, with few or no empty bands, so VASP's warnings of too few bands and of their order are expected. The energy is minimised until a step gains under 3 meV, or for at most 16 steps (twice, if those still gain over 30), in PBEsol from the ground state's orbitals, and then in each other functional from the last one's. That aims at the state which grows out of the ground state, though where the hole pulls an empty level down, electrons can drift into it. Charges are Bader's, from critic2, and count the hole's own. They're only a rough guide to a shift, since a hole makes its atom's basin swell, and the border between two atoms of one element moves easily. So a species' gain of Bader electrons overstates what the hole draws from the slab, most of all where its atom is bonded to the surface. A bond here is a distance within about 0.4 Å of the sum of two covalent radii.", "scale": "The calculation gives only differences, so each functional is made to match one measured line of each element, which no shift depends on: I 3d5/2 at 627.56 eV in HI gas (as given by Beach, 1985); O 1s at 539.9 eV in H2O gas (as given by Ozaki et al., 2016); Al 2p3/2 at 72.7 eV from the Fermi level in aluminium (as given by Preobrajenski et al., 2021), with HSE06 made to match r²SCAN on AlCl3 gas instead. ", "known_errors": "Our lab check was on OH, water and small molecules on oxides, half of them on TiO₂. r²SCAN missed 14 measured shifts between two lines of one element in one sample by 0.30 eV on average, or 11% of their mean size (HSE06 by 0.31 eV and PBEsol by 0.29 eV), and by 1.1 at most, and had the right sign in 14 of the 14 of 0.2 eV or more. It missed 4 distances between lines of unlike elements by 0.34 eV on average, or 0.16% (HSE06 by 0.26 eV and PBEsol by 0.53 eV), and by 0.5 at most. That met our own marks. It had no case like this one, with such a species on this sort of substrate, so these values' errors may be larger. The scale of Al is set in a metallic crystal, and carries over to other materials less well. On such scales r²SCAN's binding energies of gases were off from measurements by -0.1 to +0.1 eV for Sn, -1.2 to -0.3 eV for Ti, -1.1 to -0.3 eV for Cr, +0.3 to +0.4 eV for Fe and +0.2 to +0.9 eV for Co (at most 0.3%), and no other element was tested. A distance between such a line and another element's has that error too, and shifts between like compounds should be surer. On the molecules by which we chose the PAW files, r²SCAN's shifts differed on average from those of all-electron PySCF, whose whole core relaxes, by 0.05 eV for I (1%; 3 molecules; 0.32 eV in the final-state part alone), 0.03 eV for O (2%; 8 molecules; 0.05 eV in the final-state part alone) and 0.15 eV for Al (6%; 6 molecules; 0.09 eV in the final-state part alone). In tests on a few insulators and semiconductors, a line moved by 0.03 eV on average and 0.16 at most with the holes twice as far apart, at the same coverage (21 holes, in PBEsol); by 0.03 eV on average and 0.10 at most with a thicker slab (9 holes, in PBEsol); by 0.01 eV on average and 0.08 at most with a finer k-mesh (15 holes, in PBEsol); by 0.03 eV on average and 0.13 at most with a cutoff of 600 eV and exact projectors (9 holes, in r²SCAN). Between our thin slabs of one compound, the distance of the substrate's own lines from each other varies by up to about 0.4 eV (0.7 in SrTiO₃). No shift of a surface species from a free molecule was checked against measurements, and such a one also has the error of the face's vacuum level. The lines are for this coverage, and include the field of the species in the other cells. In three PBEsol tests outside metals, a quarter of the coverage moved a line by 0.14 to 0.37 eV, or 14 to 27% of the species' change to the vacuum level. A line also depends on its structure: bonds 0.02 Å shorter moved one molecule's Hf 4f by 0.22 eV.", "substrate": {"about": "Its own lines are of a hole on one atom near the clean slab's middle, which is only 5 Å under its outermost atoms, moved by their initial-state shifts to the mean of that element's atoms there.", "binding_energy_eV": {"Al 2p3/2": {"r²SCAN": 79.2, "HSE06": 79.16, "PBEsol": 78.93}, "O 1s": {"r²SCAN": 536.03, "HSE06": 535.99, "PBEsol": 536.04}}, "standard_deviation_of_those_atoms'_levels_in_r²SCAN_eV": {"Al": 0.38, "O": 0.44}, "electronic_permittivity_in_the_slab's_middle_in_r²SCAN": 2.8, "change_of_the_vacuum_level_from_the_clean_face's_in_r²SCAN_eV": 0.22}, "lines": [{"line": "I 3d5/2", "atom": "I1", "which_is": "I (which has no bond to the surface)", "atoms_like_it_with_itself": 1, "hydrogen_bonds": ["accepted from O, 2.38 Å from the H", "accepted from O, 2.65 Å from the H", "accepted from O, 2.27 Å from the H"], "height_over_the_clean_face's_outermost_heavy_atom_ang": 0.0, "binding_energy_eV": {"r²SCAN": 624.0, "HSE06": 623.97, "PBEsol": 624.07}, "shifts": [{"from": "free HI's I bonded to H", "eV": {"r²SCAN": -3.56, "HSE06": -3.59, "PBEsol": -3.49}, "initial-state_part_in_r²SCAN_eV": -1.8, "final-state_part_in_r²SCAN_eV": -1.76}], "in_r²SCAN": {"bader_charge_without_and_with_the_hole_e": [-0.68, 0.1], "species'_gain_of_bader_electrons_with_the_hole": 0.23, "correction_for_the_hole's_images_already_included_eV": 2.93}}, {"line": "O 1s", "atom": "O2", "which_is": "surface O bonded to 2 H and Al", "atoms_like_it_with_itself": 1, "bond_lengths_ang": {"H": [0.97, 1.01], "Al": [1.89]}, "hydrogen_bonds": ["donated to I, 2.27 Å from the H"], "height_over_the_clean_face's_outermost_heavy_atom_ang": -0.1, "binding_energy_eV": {"r²SCAN": 539.43, "HSE06": 539.42, "PBEsol": 539.29}, "shifts": [{"from": "the substrate's own line", "eV": {"r²SCAN": 3.39, "HSE06": 3.43, "PBEsol": 3.25}, "initial-state_part_in_r²SCAN_eV": 2.33, "final-state_part_in_r²SCAN_eV": 1.06}], "in_r²SCAN": {"bader_charge_without_and_with_the_hole_e": [-1.43, null], "correction_for_the_hole's_images_already_included_eV": 2.9}}, {"line": "O 1s", "atom": "O3", "which_is": "surface O bonded to H and 2 Al", "atoms_like_it_with_itself": 1, "bond_lengths_ang": {"H": [1.0], "Al": [1.78, 1.8]}, "hydrogen_bonds": ["donated to I, 2.38 Å from the H"], "height_over_the_clean_face's_outermost_heavy_atom_ang": -2.4, "binding_energy_eV": {"r²SCAN": 537.98, "HSE06": 537.96, "PBEsol": 537.89}, "shifts": [{"from": "the substrate's own line", "eV": {"r²SCAN": 1.95, "HSE06": 1.97, "PBEsol": 1.85}, "initial-state_part_in_r²SCAN_eV": 1.54, "final-state_part_in_r²SCAN_eV": 0.41}], "in_r²SCAN": {"bader_charge_without_and_with_the_hole_e": [-1.59, -0.96], "correction_for_the_hole's_images_already_included_eV": 2.69}}, {"line": "O 1s", "atom": "O4", "which_is": "surface O bonded to 3 Al", "atoms_like_it_with_itself": 1, "bond_lengths_ang": {"Al": [1.75, 1.77, 1.87]}, "height_over_the_clean_face's_outermost_heavy_atom_ang": -3.0, "binding_energy_eV": {"r²SCAN": 535.68, "HSE06": 535.65, "PBEsol": 535.73}, "shifts": [{"from": "the substrate's own line", "eV": {"r²SCAN": -0.35, "HSE06": -0.34, "PBEsol": -0.31}, "initial-state_part_in_r²SCAN_eV": -0.55, "final-state_part_in_r²SCAN_eV": 0.2}], "in_r²SCAN": {"bader_charge_without_and_with_the_hole_e": [-1.66, -0.93], "correction_for_the_hole's_images_already_included_eV": 2.63}}], "agreement_of_the_functionals": {"shifts_whose_sign_they_agree_on": 4, "shifts_whose_sign_they_disagree_on": 0, "their_mean_span": "0.11 eV, or 5% of the shifts' mean size"}, "clean_face's_top_atoms'_binding_energies_in_r²SCAN_eV": ["O bonded to H and 2 Al, 1.3 Å deep: 537.32", "O bonded to H and 2 Al, 2.4 Å deep: 537.54", "O bonded to H and Al, 0.0 Å deep: 536.31", "O bonded to H and Al, 0.5 Å deep: 537.19", "O bonded to H and 3 Al, 2.9 Å deep: 537.35", "O bonded to 3 Al, 2.8 Å deep: 535.97", "O bonded to 3 Al, 2.8 Å deep: 536.76", "O bonded to 2 Al, 2.5 Å deep: 535.84"], "structure": {"about": "In Å, with z along the outward normal. The atoms with lines are numbered, and the rest of the species and the slab's nearest atoms follow.", "cell_ang": [[10.363, 0.0, 0.0], [-0.074, 10.699, 0.0], [0.0, 0.0, 22.0]], "atoms": ["I1 0.00 0.00 0.00", "O2 -3.11 0.99 -0.16", "O3 0.20 2.17 -2.45", "O4 -2.58 1.21 -3.02", "H -3.02 1.93 0.05", "H -0.07 1.77 -1.58", "H -2.19 0.60 -0.06", "Al -3.27 2.74 -3.50", "Al -2.26 -0.42 -3.62", "Al -0.38 3.75 -3.01", "Al 0.85 0.88 -3.53", "Al -3.97 0.83 -1.83", "O -3.61 -0.88 -2.38", "O -4.39 2.55 -1.96", "H 0.93 -1.87 -1.64", "O 1.83 1.90 -4.56", "O -2.08 3.88 -2.73", "O -3.29 -0.38 -5.13", "O -0.38 -0.17 -4.07", "O -5.49 -0.08 -1.17", "O 0.84 4.93 -2.46", "O -2.94 2.91 -5.37", "O -0.18 3.97 -4.75", "O 2.41 0.24 -2.86", "O -5.41 1.38 -4.10", "Al 2.47 4.48 -3.01", "O 3.38 3.06 -2.42", "H -6.30 0.24 -0.76"]}, "run_times": ["the ground state of a slab in VASP, in PBEsol and then r²SCAN and then HSE06, with its answer to a field (113 atoms): 1,106 s on 16 vCPUs (AMD EPYC).", "a core hole of a slab in VASP, in PBEsol and then r²SCAN and then HSE06, 4 runs (113 atoms): 300 to 430 s each on 16 vCPUs (AMD EPYC, Intel Xeon)."]}